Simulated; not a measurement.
{"formula": "C9H10BF3N3P", "space_group": "P2_1", "property": "refractive index and optical absorption", "method": {"name": "r²SCAN+rVV10 by independent particles, moved to HSE06's gap, without excitons, local fields, phonons or spin–orbit coupling", "program": "dft", "known_error": "In our tests on three crystals of molecules or rare-gas atoms the refractive index was 6 to 9% too high, partly because their relaxed cells are denser than the measured ones."}, "notes": ["Local fields, which are strong in a molecule or a molecular ion, would lower the index most along its bonds, and can halve the birefringence.", "The onsets rest on HSE06's gap, which is too narrow in such crystals, and leave out excitons, which lower a real edge and so take back much of that error, or reverse it. In our two tests, that gap lay 0.3 and 0.4 eV above the measured edge of absorption.", "Coordinates of k are in the reciprocal axes of the conventional cell.", "The remaining notes are on the crystal's structure and ground state.", "In a crystal of molecules, the gap in r²SCAN+rVV10 was typically 35 to 45% narrower than by G₀W₀ in our tests."], "caution": "The crystal's structure or ground state is in some doubt; see the notes after the results.", "values": {"refractive_index_at_long_wavelengths": 1.73, "electronic_permittivity": 3.0, "refractive_index_at_589_nm": 1.78, "refractive_index_at_589_nm_by_polarisation": {"at 40° from c": 1.66, "along b": 1.75, "at 44° from a": 1.91}, "birefringence_at_long_wavelengths": 0.216, "birefringence_at_589_nm": 0.244, "abbe_number": 23, "onset_of_direct_absorption_at_1_per_μm_eV": 4.19, "onset_above_band_gap_eV": 0.05, "onset_of_direct_absorption_at_10_per_μm_eV": 4.89, "direct_absorption_at_589_nm_per_μm": 0, "efficiency_of_an_ideal_solar_cell_0.5_μm_thick_by_direct_absorption_percent": 0.0}, "structure": {"cell": {"a": 5.476, "b": 8.464, "c": 11.784, "beta": 94.47}, "sites": [["C", "2a", 0.0086, 0, 0.4734], ["C", "2a", 0.0841, 0.0906, 0.3834], ["C", "2a", 0.0834, 0.1749, 0.8468], ["C", "2a", 0.0697, 0.5945, 0.7277], ["C", "2a", 0.1506, 0.9931, 0.576], ["C", "2a", 0.3018, 0.176, 0.3979], ["C", "2a", 0.3696, 0.0773, 0.5899], ["C", "2a", 0.444, 0.1695, 0.5013], ["C", "2a", 0.4725, 0.2122, 0.9685], ["H", "2a", -0.0138, 0.6674, 0.7904], ["H", "2a", 0.1615, 0.4339, 0.5371], ["H", "2a", 0.091, 0.9233, 0.6457], ["H", "2a", 0.3573, 0.2494, 0.3288], ["H", "2a", 0.2535, 0.64, 0.7185], ["H", "2a", 0.3967, 0.2061, 0.0511], ["H", "2a", 0.3813, 0.7989, 0.0288], ["H", "2a", 0.3873, 0.7368, 0.4878], ["H", "2a", 0.5196, 0.5699, 0.3297], ["H", "2a", 0.4639, 0.5961, 0.056], ["B", "2a", -0.0527, 0.4906, 0.1176], ["P", "2a", 0.1047, 0.7823, 0.2468], ["N", "2a", 0.1002, 0.4339, 0.7748], ["N", "2a", 0.2786, 0.2637, 0.8841], ["N", "2a", 0.2924, 0.4089, 0.845], ["F", "2a", -0.0617, 0.4754, 0.9988], ["F", "2a", 0.2436, 0.9023, 0.8407], ["F", "2a", 0.1737, 0.4351, 0.1667]], "relaxed_in": "r²SCAN+rVV10", "starting_structure": "a measured one from the Crystallography Open Database"}, "ground_state": {"method": "r²SCAN+rVV10", "program": "dft", "energy_above_hull_meV_per_atom": 285, "magnetic_order": "none"}, "notes_on_the_results": {"notes": ["Every transition is moved up by 0.78 eV, which makes the least direct gap 4.19 eV, as in HSE06. The band gap in HSE06 is 4.14 eV, and without phonons nothing is absorbed between the two.", "The transition across r²SCAN+rVV10's least direct gap, at a point near k = (0.5, 0.33, −0.5), is weak: its Kane energy 2|p|²/m is 0.24 eV, as a mean over polarisations. That is summed over the 2 transitions within about 0.03 eV of the lowest. The first transition at that point whose mean Kane energy is 1 eV or more lies 0.74 eV higher.", "Some polarisation reaches 1 per μm at 4.19 eV, and at 4.52 eV all of them do, a spread of 0.33 eV. The first polarisation lies at 42° from a and the last at 39° from c, 88° apart.", "Up to 11 eV, the mean ε₂, smoothed by 0.1 eV, has peaks of 5.2 at 5.9 eV and 1.3 at 8.6 eV.", "The remaining notes are on the crystal's structure and ground state.", "The crystal's relaxation moved far from the starting structure.", "Its volume ends 6% smaller than in the measured structure from which it began. The calculation leaves out thermal and zero-point expansion."]}, "run_times": {"this_property": ["HSE06 single point with band energies (54 atoms, 18 k-points, bands at 6 k-points): 44 s on 16 vCPUs (AMD EPYC).", "r²SCAN+rVV10 single point with independent-particle optics (54 atoms, 36 k-points, 18-point k-mesh for the optics, 222 bands, k·p interpolation between the k-points): 42 s on 16 vCPUs (AMD EPYC).", "r²SCAN+rVV10 single point with independent-particle optics (54 atoms, 36 k-points, 1 k-point for the optics, 76 empty bands): 32 s on 16 vCPUs (AMD EPYC).", "Together these used 31 vCPU-minutes."]}}